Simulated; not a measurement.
{"formula": "CsYCdSe3", "space_group": "Cmcm", "property": "point defect", "of": {"defect": "Li on Cd's site"}, "method": {"name": "r²SCAN+rVV10 supercell at one k-point, searched from several starting structures in PBEsol, corrected for its size, and set against HSE06's band edges", "program": "VASP 6.6.1, with our DFT code for the band edges and the permittivity, and pydefect 0.10.1 for the correction", "known_error": "Twenty-four acceptors' levels were 0.26 eV from measured ones on average, and mostly too deep, and localised holes were up to 0.8 eV too deep; formation energies were 0.5 eV off for Schottky and Frenkel pairs, nearly all in halides, and a like calculation of neutral oxygen vacancies was 0.8 eV off."}, "notes": ["Charges from +1 to −1 were calculated, in a supercell of 48 atoms whose images lie 10.2 Å apart. There, at one mean-value k-point, away from Γ, VASP relaxed ten defect structures with PBEsol, and then, with r²SCAN+rVV10, the best at each charge that the defect held. A relaxation stops, often at its first step in the second functional, once it is predicted to gain under 4 meV more in the first or 8 meV in the second, and that gain is counted. One that runs out of steps may have up to 50 meV left. The size correction (after Kumagai and Oba) uses a static permittivity of 7.0 to 13.3 by axis.", "The remaining notes are on the crystal's structure and ground state.", "The gap in r²SCAN+rVV10 is typically 20 to 30% too narrow, by our tests."], "caution": "Some of these results are doubtful; see the notes after them.", "structure": {"cell": {"a": 4.247, "b": 15.82, "c": 11.094}, "sites": [["Cs", "4c", 0, 0.2571, 0.25], ["Y", "4a", 0, 0, 0], ["Cd", "4c", 0, 0.5431, 0.25], ["Se", "4c", 0, 0.9407, 0.25], ["Se", "8f", 0, 0.379, 0.5444]], "relaxed_in": "r²SCAN+rVV10", "starting_structure": "a measured one from the Crystallography Open Database"}, "values": {"host_band_gap_eV": 3.14, "stable_charges": [0, -1], "further_charges_may_be_stable": true, "transition_levels": [{"charges": "0/-1", "above_valence_band_eV": 0.52, "below_conduction_band_eV": 2.61, "kind": "hole localised at the defect"}], "formation_energy_with_fermi_level_at_valence_band_top_eV": {"+1": 1.11, "0": 0.67, "-1": 1.2}, "formation_energy_with_fermi_level_in_mid_gap_eV": -0.37, "growth_for_these_energies": {"favours_the_defect": "most", "chemical_potentials_from_elements_at_0_K_eV": {"Li": -2.19, "Cd": -1.43}, "in_equilibrium_with": ["solid CsYSe₂ (structure by analogy)", "solid CsYSe₄ from Alexandria", "solid LiYSe₂ from the Materials Project", "solid CsLiCdSe₂ from OQMD"]}, "unpaired_electrons": {"0": 1, "-1": 0}, "capture_of_a_carrier": {"charge_before": 0, "captures": "electron", "zero_phonon_line_eV": 2.61, "relaxation_energy_eV": 0.87, "mean_phonon_energy_meV": 17, "huang_rhys_factor": 49.8, "classical_barrier_to_nonradiative_capture_eV": 0.88, "emission_peak_if_radiative_eV": 1.75, "emission_width_at_300_K_eV": 0.51}}, "ground_state": {"method": "r²SCAN+rVV10", "program": "our DFT code", "energy_above_hull_meV_per_atom": 0, "magnetic_order": "none"}, "notes_on_the_results": {"notes": ["Aligned by the mean electrostatic potential, HSE06's valence-band top lies 0.28 eV below r²SCAN+rVV10's, and its conduction-band bottom 0.19 eV above r²SCAN+rVV10's, whose gap is 2.66 eV with the supercell's settings. Unless it is said below, a deep level stays put while those edges move, so its depth changes by that edge's shift.", "At the level (0/−1) the hole is localised on a pair of Se that were 3.96 Å apart. Its energy is taken from the orbital that it empties, in the distorted cell with that orbital filled, since r²SCAN would spread it out, and moves with the valence-band top from r²SCAN to HSE06. It isn't known whether the defect can turn positive, since no starting structure put a second hole into the first one's distortion.", "At a charge of −1, it has 4 Se at 2.52 to 2.57 Å, where Cd had 4 Se at 2.59 to 2.67 Å. At a charge of 0 the defect has the localised hole. It is shared by two Se, which close from 3.96 to 3.41 Å and hold 45% and 34% of its orbital.", "At a charge of +1 it or the atoms near it can rearrange, but the best such structure that was found misses being stable by 0.44 eV where it comes nearest: it has 4 Se at 2.36 to 2.49 Å, where Cd had 4 Se at 2.59 to 2.67 Å, and lies 0.7 Å off the site, and 2 Se atoms have moved 0.9 to 1.0 Å towards the defect's site, and two Se have formed a bond of 2.46 Å.", "At a charge of 0 the defect can capture an electron from the conduction-band bottom, which frees 2.61 eV. The atoms then move, by 6.3 amu^½ Å in mass-weighted distance, and give 0.87 eV to phonons, so the emission peaks at 1.75 eV. Of that relaxation, 0.18 eV is the correction for the cell's size, mostly for the ions' polarisation beyond it. The motion and its forces are only those within the cell. By the forces that set off that motion, the phonons' mean energy is 17 meV, and so the Huang–Rhys factor is 50. That makes the band 0.29 eV wide at half its height in the cold, and 0.51 eV at 300 K. The two states' parabolas cross 0.88 eV up, which is the classical barrier to capture without light. Any error in HSE06's gap passes into these energies. Stiff modes rule the phonons' mean energy, so the Huang–Rhys factor is a lower bound. In our tests in GaN, this method's emission peaks were 0.15 to 0.9 eV too low.", "With the Fermi level less than 1.94 eV below the conduction-band bottom its energy is below zero, so it would form until it had pushed the Fermi level back.", "Only the nearest neighbours are listed, so longer bonds may be left out. HSE06 often makes so wide a gap too narrow, by a few tenths of an eV or, in the widest, by over 2 eV, so levels may lie further from one edge or both than is given, and one just inside the true gap may be missed. The edges' error also passes into the formation energies of charged states, and of those with a shallow or localised carrier."]}, "run_times": {"this_property": ["Our DFT code, r²SCAN single point, 2 runs (12 atoms): 15 s (24 k-points) and 19 s (120 k-points) on 4 vCPUs (AMD EPYC).", "Our DFT code, r²SCAN single point with band energies (12 atoms, 24 k-points, bands at 49 k-points): 9 s on 16 vCPUs (Intel Xeon).", "Our DFT code, r²SCAN single point with band energies (12 atoms, 24 k-points, bands at 8 k-points): 12 s on 4 vCPUs (AMD EPYC).", "Our DFT code, HSE06 single point with band energies (12 atoms, 24 k-points, bands at 1 k-point): 77 s on 16 vCPUs (AMD EPYC).", "Our DFT code, r²SCAN single point with band energies (12 atoms, 81 k-points, bands at 4 k-points): 21 s on 4 vCPUs (Intel Xeon).", "Our DFT code, r²SCAN DFPT Γ-point phonons, permittivity and Born charges with their ground state (12 atoms, 40 k-points, further k-points of its own for the field's response): 59 s on 16 vCPUs (AMD EPYC).", "pydefect, finite-size charge corrections, 16 runs: 1 to 3 s each on 4 vCPUs, summing to 34 s.", "Its runs, timed or not, include those on the perfect crystal, and any on an element, but not those behind its hull of competing phases."]}}